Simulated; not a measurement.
{"formula": "YScC", "space_group": "C2/m", "property": "a calculation that gave no result", "of": {"calculation": "magnetocrystalline anisotropy", "settings": {"functional": "r2SCAN", "self-consistent": false}}, "method": {"name": "magnetocrystalline anisotropy, for the crystal as relaxed in r²SCAN+rVV10", "program": "dft"}, "caution": "The crystal's structure or ground state is in some doubt; see the notes after the results.", "structure": {"cell": {"a": 11.889, "b": 3.486, "c": 5.985, "beta": 101.7}, "sites": [["Y", "4i", 0.1319, 0, 0.366], ["Sc", "4i", 0.352, 0, 0.1229], ["C", "4i", 0.2466, 0, 0.76]], "relaxed_in": "r²SCAN+rVV10", "starting_structure": "a calculated one from the Alexandria database"}, "ground_state": {"method": "r²SCAN+rVV10", "program": "dft", "energy_above_hull_meV_per_atom": 12, "magnetic_order": "ferromagnetic", "kind_of_order_is_decided_in_this_method": false}, "notes_on_the_results": {"notes": ["The anisotropy is not settled, since the spins' response to spin–orbit coupling could not be solved.", "The remaining notes are on the crystal's structure and ground state.", "The magnetic order is undecided, since no order with opposed spins was tried. DFT often gives a metal weak moments that the real one lacks, so this one's may not be real."]}, "run_times": {"this_calculation": ["r²SCAN single point with force-theorem magnetic anisotropy, stopped by an error (6 atoms, 384 k-points, spin-polarised): 33 s on 16 vCPUs (AMD EPYC)."]}}